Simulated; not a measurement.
{"formula": "PbAl2O4", "space_group": "Ama2", "property": "band gap", "method": {"name": "HSE06, without phonons or spin–orbit coupling, but for the values that name the coupling", "program": "dft", "known_error": "In our tests on 56 compounds of Tl, Pb or Bi, HSE06 without spin–orbit coupling missed the measured gap by 0.5 eV on average, and was usually too wide."}, "notes": ["The change that spin–orbit coupling makes to the gap is from HSE06 made self-consistent with it.", "In our tests on 16 gaps under 4 eV, HSE06 with the coupling was 0.2 eV narrower than measured on average, and it can be 1 eV narrower in an ionic crystal.", "Coordinates of k are in the reciprocal axes of the conventional cell."], "values": {"band_gap_eV": 5.27, "gap_type": "direct", "valence_top_at": "zone-boundary point k = (0, 0.5, 0.5)", "conduction_bottom_at": "zone-boundary point k = (0, 0.5, 0.5)", "least_direct_gap_eV": 5.27, "band_gap_with_spin_orbit_eV": 5.02, "least_direct_gap_with_spin_orbit_eV": 5.02}, "structure": {"cell": {"a": 8.467, "b": 9.252, "c": 5.084}, "sites": [["Pb", "4b", 0.25, 0.0299, 0], ["Al", "8c", 0.0542, 0.1718, 0.4687], ["O", "4a", 0, 0, 0.3588], ["O", "4b", 0.25, 0.1856, 0.3501], ["O", "8c", 0.0555, 0.1911, 0.8126]], "relaxed_in": "r²SCAN", "starting_structure": "a measured one from the Crystallography Open Database"}, "ground_state": {"method": "r²SCAN", "program": "dft", "energy_above_hull_meV_per_atom": 6, "band_gap_eV": 4.48, "band_gap_with_spin_orbit_eV": 4.23, "magnetic_order": "none"}, "run_times": {"this_property": ["HSE06 single point with band energies, 2 runs (14 atoms, bands at 2 k-points): 17 s (24 k-points) and 18 s (32 k-points) on 16 vCPUs (AMD EPYC).", "HSE06+SOC single point with band energies (14 atoms, 24 k-points, bands at 2 k-points): 2.0 min on 16 vCPUs (AMD EPYC).", "Together these used 42 vCPU-minutes."]}}